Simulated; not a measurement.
{"formula": "Rb3Ta(O2)4", "space_group": "I-42m", "property": "surface energy and band edges", "of": {"face": "(1 1 0)", "termination": "half a plane of Rb, with O at 0.46 Å beneath it as cut"}, "method": {"name": "r²SCAN on a slab, with HSE06 for the band edges that are marked so", "program": "dft", "known_error": "In our tests on ten faces, ionisation energies were on average 0.4 eV off in HSE06 and 0.8 in r²SCAN, and up to 1.1 and 1.7 too low (MgO), and seven faces' affinities 0.3 and 0.4 eV off on average, and up to 0.9 and 1.2; the surface energy is untested."}, "notes": ["The band edges are the crystal's own, and leave out the face's states in the gap.", "The cut leaves half of one plane on each side, and a face that ends in a whole plane can have very different values.", "The cut breaks 35.0 Rb–O (2.81 to 3.33 Å) bonds per nm², for the two new faces together.", "The slab is bare and stoichiometric. A learned potential (PET-OMat) chose its cut and starting positions, from which r²SCAN relaxed it, with its middle held. A reconstruction may have been missed.", "The values leave out spin–orbit coupling.", "The remaining notes are on the crystal's structure and ground state.", "In a wide-gap oxide of Ti, V, Nb, Ta, Mo or W, the gap in r²SCAN is typically 0 to 15% below the measured edge of absorption, by our tests."], "caution": "Some of these results are doubtful; see the notes after them.", "values": {"surface_energy_J_per_m2": 0.39, "ionisation_energy_eV": 4.04, "electron_affinity_eV": 0.12, "ionisation_energy_hse06_eV": 4.99, "electron_affinity_hse06_eV": -0.46, "filled_surface_states_above_valence_top_eV": 0.25, "tensile_surface_stress_averaged_over_directions_N_per_m": 0.2, "outer_atoms_move_out_from_slab_middle_A": {"Rb": -0.24}}, "structure": {"cell": {"a": 7.096, "c": 7.977}, "sites": [["Rb", "2a", 0, 0, 0], ["Rb", "4d", 0, 0.5, 0.25], ["Ta", "2b", 0, 0, 0.5], ["O", "8i", 0.135, 0.135, 0.3153], ["O", "8i", 0.2045, 0.2045, 0.4809]], "relaxed_in": "r²SCAN", "starting_structure": "a calculated one from the Materials Project", "slab": {"atoms": 96, "thickness_A": 20.1, "surface_cell": {"a": 7.98, "b": 10.04, "gamma": 90.0}}}, "ground_state": {"method": "r²SCAN", "program": "dft", "energy_above_hull_meV_per_atom": 96, "magnetic_order": "none"}, "notes_on_the_results": {"notes": ["Another cut of this face, which the learned potential puts about as low or lower, wasn't calculated to the end or failed a check."]}, "run_times": {"this_property": ["The learned potential PET-OMat, first guess at the structure, which DFT may not use (12 atoms): 11 s on 4 vCPUs (Intel Xeon).", "The learned potential PET-OMat, screening and relaxations of candidate slabs, 4 runs (at most 128 atoms): from 79 s (1 face) to 9.0 min (12 faces) on 16 vCPUs, summing to 17 min.", "r²SCAN single point, 2 runs (96 atoms, cell with vacuum): 5 s (6 k-points) and 13 s (40 k-points) on one H100 GPU.", "r²SCAN single point, 13 runs: from 10 s (12 atoms, 63 k-points) to 3.8 min (36 atoms, 64 k-points, cell with vacuum) on 4 vCPUs, summing to 14 min.", "r²SCAN single point, 2 runs: 34 s (12 atoms, 1,160 k-points) and 1.8 min (48 atoms, 81 k-points, cell with vacuum) on 16 vCPUs (AMD EPYC).", "r²SCAN relaxation in a fixed cell, 2 runs (72 atoms, 6 k-points, cell with vacuum): 33 s (5 steps) and 43 s (6 steps) on 16 vCPUs (AMD EPYC).", "r²SCAN relaxation in a fixed cell, 2 runs (cell with vacuum): 4 s (36 atoms, 36 k-points, 4 steps) and 4 s (48 atoms, 6 k-points, 5 steps) on one H100 GPU.", "r²SCAN relaxation in a fixed cell, 2 runs (36 atoms, 9 k-points, cell with vacuum): 36 s (5 steps) and 62 s (8 steps) on 4 vCPUs.", "r²SCAN relaxation in a fixed cell, 3 runs (cell with vacuum): from 26 s (60 atoms, 9 k-points, 5 steps) to 2.0 min (60 atoms, 36 k-points, 6 steps) on 16 vCPUs (Intel Xeon), summing to 3.9 min.", "r²SCAN single point, 6 runs (cell with vacuum): from 12 s (60 atoms, 9 k-points) to 1.7 min (60 atoms, 64 k-points) on 16 vCPUs, summing to 4.9 min.", "r²SCAN single point, 3 runs (cell with vacuum): from 35 s (36 atoms, 4 k-points) to 77 s (48 atoms, 4 k-points) on 4 vCPUs (Intel Xeon), summing to 2.9 min.", "r²SCAN single point with band energies, 3 runs (cell with vacuum): from 58 s (60 atoms, 9 k-points, bands at 16 k-points) to 1.9 min (96 atoms, 6 k-points, bands at 14 k-points) on 16 vCPUs (Intel Xeon), summing to 4.2 min.", "r²SCAN single point with band energies (12 atoms, 3×3×3 k-mesh, bands at 1 k-point): 11 s on 4 vCPUs (Intel Xeon).", "HSE06 single point with band energies, 2 runs (12 atoms, 3×3×3 k-mesh, bands at 1 k-point): 11 to 13 s each on 16 vCPUs.", "HSE06 single point, 4 runs (cell with vacuum): from 53 s (36 atoms, 4 k-points) to 3.0 min (36 atoms, 9 k-points) on 16 vCPUs (Intel Xeon), summing to 7.8 min.", "r²SCAN single point with band energies (12 atoms, 32 k-points, bands at 1 k-point): 4 s on 4 vCPUs (AMD EPYC 9R45).", "Together these used 12 vCPU-hours and 27 s of an H100.", "These runs were for 6 cuts of its faces together."]}}